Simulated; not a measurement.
{"formula": "CoPdSn4", "space_group": "R-3m", "property": "relaxed structure and formation energy", "method": {"name": "r²SCAN", "program": "dft", "known_error": "On alloys and other crystals with few anions or none in our tests, it missed measured formation enthalpies by 0.05 eV per atom and volumes by 1.5% on average. Its competing phases and elements may have used any of our builds. Put on one zero, their energies agreed within 0.13 meV per atom in nine of ten, but about one magnetic run in fifty ended in another state."}, "notes": ["A learned potential took the relaxation's first steps, and DFT finished it. No distortion of lower symmetry was looked for, except any that an order of spins or orbitals brings, so the crystal may be unstable against one.", "The values with spin–orbit coupling rest on a further run, with no atom moved. All the others leave it out.", "The hull is built from a list of measured and predicted phases of these elements, in the same method. Most of those were relaxed by a learned potential and then loosely by DFT, which in a few left the potential's cell as it was.", "In our tests the cohesive energies of 22 transition metals missed by 0.4 eV per atom on average, and a compound carries its elements' errors in proportion.", "The states at the Fermi level are averaged over about 0.1 eV.", "A label such as Sn1 counts that element's sites, in the structure's order.", "r²SCAN puts the magnetic metals Cr, Fe and Co too low in energy beside many of their compounds, so one that has been made can seem unstable, most of all where that element is among its competing phases. In our tests, the formation energies of CoSb, Co₂P, Zr₂Co, HfCo₂, FeGe, FeSi and Cr₃Si lay about 0.1 to 0.2 eV per atom above measured ones, but those of Pt's alloys with Cr or Fe (CrPt₃, FePt, FePt₃ and Fe₃Pt) lay about as far below. r²SCAN puts grey tin, the reference for Sn, about 0.1 eV per atom too far below white tin, the metal (against the real difference in Mehl et al., arXiv:2010.07168). So a metal's formation energy can be about 0.1 eV too high for each Sn atom, as our fit to measured intermetallics also finds, with a wide scatter. That changes its energy above the hull only where elemental Sn is a competing phase."], "structure": {"cell": {"a": 4.445, "c": 21.999}, "sites": [["Co", "3a", 0, 0, 0], ["Pd", "3b", 0, 0, 0.5], ["Sn", "6c", 0, 0, 0.1197], ["Sn", "6c", 0, 0, 0.3712]], "relaxed_in": "r²SCAN", "before_relaxation": {"source": "a guess, made by putting other elements into a known structure and scaling its cell", "space_group": "R-3m", "cell": {"a": 4.479, "c": 21.96}, "sites": [["Co", "3a", 0, 0, 0], ["Pd", "3b", 0, 0, 0.5], ["Sn", "6c", 0, 0, 0.1231], ["Sn", "6c", 0, 0, 0.373]]}}, "values": {"formation_energy_eV_per_atom": -0.144, "energy_above_hull_meV_per_atom": 25, "cohesive_energy_eV_per_atom": 3.79, "band_gap_eV": 0.0, "states_at_fermi_level_per_eV_per_atom": 0.33, "unenhanced_sommerfeld_coefficient_mJ_per_K2_per_mol_of_atoms": 0.79, "density_g_per_cm3": 8.47, "volume_Å3_per_atom": 20.91, "magnetic_order": "none", "formation_energy_with_spin_orbit_eV_per_atom": -0.141, "band_gap_with_spin_orbit_eV": 0.0, "states_at_fermi_level_with_spin_orbit_per_eV_per_atom": 0.33, "dimensions_of_bonding": 3, "is_polar": false, "nearest_neighbours_Å": {"Co–Sn": 2.63, "Pd–Sn": 2.77}, "neighbours": {"Co": "8 Sn (2 at 2.63 and 6 at 2.70 Å) [cube]", "Pd": "8 Sn (6 at 2.77 and 2 at 2.83 Å) [cube]", "Sn1": "1 Co at 2.63 Å, 3 Pd at 2.77 Å and 6 Sn (3 at 3.13 and 3 at 3.29 Å)", "Sn2": "3 Co at 2.70 Å, 1 Pd at 2.83 Å and 6 Sn (3 at 3.06 and 3 at 3.13 Å)"}, "lowest_mixture_of_other_formulas": [{"formula": "PdSn2", "space_group": "Fm-3m", "share_of_atoms": 0.5, "formation_energy_eV_per_atom": -0.338, "structure_is_by_analogy": true}, {"formula": "Sn", "share_of_atoms": 0.333}, {"formula": "Co", "share_of_atoms": 0.167}], "energy_above_that_mixture_meV_per_atom": 25}, "notes_on_the_results": {"notes": ["The formation energy is relative to ferromagnetic fcc Co (lower in r²SCAN than its usual form), fcc Pd (ferromagnetic in r²SCAN, unlike the real metal; the moments lower that metal by about 10 meV per Pd atom) and grey Sn.", "The PdSn₂ in the mixture lies 7 meV per atom below a measured form, which is in space group I4_1/acd (COD 1536200).", "Another structure of this formula, one from Alexandria in space group P4/mmm, lies 3 meV per atom above the crystal, which counts as a tie, and has nearly the same volume.", "No lower state came from starting with parallel or opposed spins. The first, coarse run had moments, which died in the relaxation."]}, "run_times": {"relaxation_and_ground_state": ["The learned potential PET-OMat, first guess at the structure, which DFT may not use (6 atoms): 9 s on 4 vCPUs (AMD EPYC).", "r²SCAN single point, 7 runs: from 5 s (6 atoms, 256 k-points, light settings) to 47 s (12 atoms, 128 k-points, spin-polarised, light settings) on 4 vCPUs (Intel Xeon), summing to 2.0 min.", "r²SCAN single point, 2 runs (12 atoms, 128 k-points, spin-polarised, light settings): 22 s each on 16 vCPUs (Intel Xeon).", "r²SCAN relaxation, 2 runs (6 atoms, 338 k-points, spin-polarised, 5 steps): 18 to 19 s each on 16 vCPUs (Intel Xeon).", "r²SCAN single point with band energies (6 atoms, 392 k-points, bands at 180 k-points): 34 s on 4 vCPUs (Intel Xeon).", "r²SCAN single point with density of states (6 atoms, 196 k-points, 1,568-point k-mesh for the density of states): 26 s on 4 vCPUs (Intel Xeon).", "r²SCAN+SOC single point with density of states (6 atoms, 196 k-points, 1,568-point k-mesh for the density of states): 20 s on 16 vCPUs (Intel Xeon).", "Together these used 40 vCPU-minutes."]}}